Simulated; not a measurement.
{"subject": "Diffusion of one Hf adatom at a close-packed step of Nb(110)", "series": ["Adatoms at a close-packed step of Nb(110), in which the adatom changes", "Hf adatoms at a close-packed step of metals' bcc (110) faces, in which the substrate's metal changes"], "substrate": "The cell has Nb₈₀ and one adatom, in 11.33 × 12.24 Å at 90°, and is 25.0 Å high. It was cut from the bcc crystal (a = 3.271 Å in PBEsol), with close-packed rows along x, and its lowest 40 atoms are held. The slab is the vicinal (5 4 1) face, whose straight steps have no kinks and lie only four or five rows apart. The clean slab was relaxed in each semilocal method, also from one random shake, which found nothing lower by over 0.02 eV. No other reconstruction was tried, whatever the real face does.", "method": {"PBEsol": "Plane-wave PAW in the DFT code, with a cutoff of 420 eV (the middle of a smooth one), 3 × 3 k-points centred on Γ, Gaussian smearing of 0.15 eV extrapolated to zero, and a dipole correction. Sites and saddles were run without spin, unless a test of each found a lower magnetic state. Each site and saddle is converged to 0.03 eV/Å on DFT's own forces, and each saddle's DFT curvature along its path is negative or nearly zero, unless a doubt says otherwise. Forces had an SCF tolerance of 1e-6 eV an atom, which is looser than the default. Each energy had the default, and the program's search for lower electronic states. In a magnetic slab that search keeps the order of the slab's moments.", "r²SCAN+rVV10": "Converged in the same way at its own lattice constant (+0.7%), with a cutoff of 450 eV. Its points began at PBEsol's, and it had no search of its own for other sites or paths.", "RPBE": "Converged in the same way at its own lattice constant (+1.8%), with a cutoff of 420 eV. Its points began at PBEsol's, and it had no search of its own for other sites or paths.", "search": "The learned potential PET-MAD-S v1.6.0 and then PET-OMAD-S v1.0.0, corrected to this case's 37 PBEsol points, proposed the structures. From 25 unlike places it found 4 sites and traced 3 paths between sites, and 1 exchange with one surface atom, of which DFT followed the lowest if it came within about 0.6 eV of the hops. Every energy here is DFT's, but which sites a saddle joins, and the stability of each point in other directions, rest on that corrected potential.", "left_out": "The energies have no zero-point or thermal part, and no spin–orbit coupling. The cell is neutral, and the surface has no defects but those named."}, "known_errors": ["Against 5 measured barriers along steps, r²SCAN+rVV10's median error is 35% (0.27 eV), and against 10 measured Ehrlich–Schwoebel barriers it is 0.15 eV (120% of their mean size), with 0.68 eV the worst. PBEsol's are 39% and 136%, and RPBE's 30% and 98%. Always guessing the median measured value would err by 18% and 0.05 eV (44%), so both miss our marks. It was noticed afterwards that one measured descent probably counts from a trap at the step's brink. Counted so, r²SCAN+rVV10's median error falls to 0.10 eV (85%), which still misses. Real steps have kinks, at which descent can be easier. On flat faces, mostly of metals, r²SCAN+rVV10's barriers have a median error of 26% against 87 measurements, which misses our mark of 20%.", "Against 26 measured adsorption energies of metal atoms, nearly all on metals, r²SCAN+rVV10's median error is 26% (0.53 eV; always guessing the measured median gives 15%), and it binds too strongly in 21. That misses our mark of 10%.", "A harder search from other starts, begun on another potential, was made for 7 random cases of this sort (1 slower one had not ended, and may do worse). It changed none of 27 barriers by over 0.03 eV, and 1 more had a value in only one of the searches. Rearranged structures are only met by chance, and it met one over 0.1 eV below the usual search's lowest in none of those cases.", "In 4 random cases at steps, one more layer with a finer k-mesh and more vacuum changed barriers by a mean of 0.02 eV (4% of their mean size) and at most 0.05 eV, and adsorption energies by a mean of 0.01 eV (1% or less of their mean size) and at most 0.01 eV. It changed one case's Ehrlich–Schwoebel barriers by more, from +0.09 to -0.06 eV by a hop, and from -0.07 to -0.16 by exchange. Wider terraces weren't tried. "], "meanings": "An adsorption energy is from the clean slab and the free atom, and is negative where the atom binds. The terrace's hop runs along the step, between the first and second rows behind the edge's own. A barrier for descending counts from the lowest site at the brink, or from the terrace's if the brink has none. An Ehrlich–Schwoebel barrier is the descent's saddle less that of the terrace's hop. In an exchange the adatom takes the place of an atom of the edge, and pushes it out to the step's foot. Exchange on the terrace and along the foot isn't covered, though on some (100) faces it is the terrace's easier move.", "doubts": ["Some of these results are doubtful; see the notes after them."], "energies_eV": {"barrier for hopping on the terrace": {"PBEsol": 0.217, "r²SCAN+rVV10": 0.219, "RPBE": 0.209}, "barrier for hopping along the step's foot": {"PBEsol": 0.349, "r²SCAN+rVV10": 0.331, "RPBE": 0.327}, "barrier for descending by a hop": {"PBEsol": 1.429, "r²SCAN+rVV10": 1.461, "RPBE": 1.346}, "barrier for descending by exchange": {"PBEsol": 0.523, "r²SCAN+rVV10": 0.476, "RPBE": 0.51}, "adsorption energy at the step's foot": {"PBEsol": -7.101, "r²SCAN+rVV10": -6.662, "RPBE": -5.881}}, "agreement_between_methods": ["The barrier for hopping along the step's foot spans 0.022 eV among these 3 methods, or 7% of their mean size.", "The adsorption energy at the step's foot spans 1.220 eV among these 3 methods, or 19% of their mean size.", "Of descent by a hop and descent by exchange, descent by exchange is lower in PBEsol, r²SCAN+rVV10 and RPBE.", "They agree on the sign of each energy that more than one of them gives."], "rates_per_second": {"about": "At 25, 100, 250 and 400 °C, for crossing one copy of that saddle from the site that its barrier counts from, by transition-state theory with no tunnelling or recrossing. Every method takes PBEsol's prefactors, which treat the adatom alone, on a held slab, as a quantum harmonic oscillator. The prefactors haven't been checked against measurements, and an error of 0.1 eV in a barrier changes a rate 49-fold at 25 °C and 5.6-fold at 400 °C.", "hopping on the terrace": {"prefactor": "1.0e12, 1.0e12, 1.0e12, 1.0e12 (from vibrations of 1.1, 1.6 and 3.9 THz at the site, and 1.8 and 3.9 THz across the saddle)", "PBEsol": "2.2e8, 1.2e9, 8.2e9, 2.4e10", "r²SCAN+rVV10": "2.0e8, 1.1e9, 7.8e9, 2.3e10", "RPBE": "3.0e8, 1.5e9, 9.8e9, 2.7e10", "fastest_over_slowest": "1.5, 1.4, 1.2, 1.2"}, "hopping along the step's foot": {"prefactor": "1.6e12, 1.6e12, 1.6e12, 1.6e12 (from vibrations of 1.6, 2.4 and 3.7 THz at the site, and 2.4 and 3.6 THz across the saddle)", "PBEsol": "2.1e6, 3.1e7, 7.1e8, 4.0e9", "r²SCAN+rVV10": "4.1e6, 5.5e7, 1.1e9, 5.4e9", "RPBE": "4.8e6, 6.2e7, 1.1e9, 5.8e9", "fastest_over_slowest": "2.4, 2, 1.6, 1.5"}, "descending by a hop": {"prefactor": "1.4e12, 1.4e12, 1.4e12, 1.4e12 (from vibrations of 1.3, 1.8 and 3.8 THz at the site, and 1.8 and 3.7 THz across the saddle)", "PBEsol": "9.8e-13, 7.0e-8, 2.4e-2, 2.8e1", "r²SCAN+rVV10": "2.8e-13, 2.6e-8, 1.2e-2, 1.6e1", "RPBE": "2.5e-11, 9.3e-7, 1.5e-1, 1.2e2", "fastest_over_slowest": "88, 36, 13, 7.3"}, "descending by exchange": {"prefactor": "1.0e12, 1.0e12, 1.0e12, 1.0e12 (assumed to be that for hopping on the terrace, so these rates may be tenfold off or more)", "PBEsol": "1.5e3, 8.7e4, 9.2e6, 1.2e8", "r²SCAN+rVV10": "9.1e3, 3.8e5, 2.6e7, 2.8e8", "RPBE": "2.4e3, 1.3e5, 1.2e7, 1.5e8", "fastest_over_slowest": "6.2, 4.3, 2.8, 2.2"}}, "sites_and_saddles_in_PBEsol": {"terrace site": {"nearest_neighbours_A": "1 Nb at 2.59, 1 Nb at 2.71, 1 Nb at 2.90", "distance_beyond_the_edge's_row_A": -4.09, "height_over_the_edge's_row_A": 2.07, "most_displaced_atom_of_the_slab": "Nb, by 0.15 Å", "adatom's_Bader_charge_e": 0.26, "adatom's_Hirshfeld_moment_muB": 0.0, "change_in_the_work_function_eV": -0.42, "atoms_around_the_adatom_A": "Hf 0.00 0.00 0.00; Nb 1.11 0.74 -2.23; Nb -0.84 -1.94 -1.70; Nb -1.82 0.75 -2.13; Nb 1.99 -1.91 -1.62; Nb 0.12 3.31 -2.50"}, "saddle on the terrace": {"energy_over_the_terrace_site_eV": 0.217, "nearest_neighbours_A": "1 Nb at 2.55, 1 Nb at 2.65", "distance_beyond_the_edge's_row_A": -3.91, "height_over_the_edge's_row_A": 2.11, "most_displaced_atom_of_the_slab": "Nb, by 0.22 Å", "adatom's_Bader_charge_e": 0.27, "adatom's_Hirshfeld_moment_muB": 0.0, "change_in_the_work_function_eV": -0.43, "adatom's_rough_share_of_the_motion_along_the_path": 0.94, "atoms_around_the_adatom_A": "Hf 0.00 0.00 0.00; Nb -0.34 0.97 -2.33; Nb 0.69 -1.84 -1.77; Nb -2.13 -1.67 -1.69; Nb 2.47 0.81 -2.12; Nb -3.14 0.89 -2.18"}, "site at the brink": {"energy_over_the_terrace_site_eV": -0.068, "nearest_neighbours_A": "1 Nb at 2.57, 1 Nb at 2.66, 1 Nb at 2.90", "distance_beyond_the_edge's_row_A": -1.21, "height_over_the_edge's_row_A": 1.98, "most_displaced_atom_of_the_slab": "Nb, by 0.21 Å", "adatom's_Bader_charge_e": 0.26, "adatom's_Hirshfeld_moment_muB": 0.0, "change_in_the_work_function_eV": -0.37, "atoms_around_the_adatom_A": "Hf 0.00 0.00 0.00; Nb -0.71 -1.77 -1.73; Nb 1.17 0.96 -2.19; Nb -1.72 0.99 -2.11; Nb 2.12 -1.59 -1.64; Nb 0.22 -0.84 -4.09; Nb -3.55 -1.50 -1.70"}, "saddle of the descent by a hop": {"energy_over_the_terrace_site_eV": 1.361, "nearest_neighbours_A": "1 Nb at 2.56, 1 Nb at 2.58", "distance_beyond_the_edge's_row_A": 0.89, "height_over_the_edge's_row_A": 1.75, "most_displaced_atom_of_the_slab": "Nb, by 0.17 Å", "adatom's_Bader_charge_e": 0.28, "adatom's_Hirshfeld_moment_muB": 0.0, "change_in_the_work_function_eV": -0.35, "adatom's_rough_share_of_the_motion_along_the_path": 0.87, "atoms_around_the_adatom_A": "Hf 0.00 0.00 0.00; Nb 1.52 0.56 -1.97; Nb -1.53 0.56 -2.00; Nb 0.45 3.03 -2.19; Nb 0.45 -1.40 -3.54; Nb -0.47 1.29 -4.24"}, "saddle of the descent by exchange": {"energy_over_the_terrace_site_eV": 0.455, "nearest_neighbours_A": "1 Nb at 2.57, 1 Nb at 2.72, 1 Nb at 2.76, 1 Nb at 2.90", "distance_beyond_the_edge's_row_A": -0.86, "height_over_the_edge's_row_A": 1.46, "most_displaced_atom_of_the_slab": "Nb, by 1.12 Å, with its neighbours 1 Nb at 2.43, 1 Hf at 2.57, 1 Nb at 2.79 Å", "adatom's_Bader_charge_e": 0.26, "adatom's_Hirshfeld_moment_muB": 0.0, "change_in_the_work_function_eV": -0.29, "adatom's_rough_share_of_the_motion_along_the_path": 0.33, "atoms_around_the_adatom_A": "Hf 0.00 0.00 0.00; Nb -0.43 -2.23 -1.21; Nb -1.43 1.52 -1.74; Nb 1.54 1.54 -1.69; Nb 2.38 -1.12 -1.21; Nb 0.48 -0.42 -3.40; Nb -3.20 -1.03 -1.25"}, "site at the step's foot": {"nearest_neighbours_A": "1 Nb at 2.70, 1 Nb at 2.76, 1 Nb at 2.82, 1 Nb at 2.92", "distance_beyond_the_edge's_row_A": 2.69, "height_over_the_edge's_row_A": -0.0, "most_displaced_atom_of_the_slab": "Nb, by 0.09 Å", "adatom's_Bader_charge_e": 0.32, "adatom's_Hirshfeld_moment_muB": 0.0, "change_in_the_work_function_eV": -0.15, "atoms_around_the_adatom_A": "Hf 0.00 0.00 0.00; Nb 1.14 0.77 -2.32; Nb -0.69 -1.93 -1.85; Nb -0.74 2.69 -0.45; Nb -1.75 0.75 -2.21; Nb 2.03 2.56 -0.49; Nb 2.16 -1.87 -1.78"}, "saddle along the step's foot": {"energy_over_the_terrace_site_eV": -0.962, "nearest_neighbours_A": "1 Nb at 2.60, 1 Nb at 2.78, 1 Nb at 2.81", "distance_beyond_the_edge's_row_A": 2.72, "height_over_the_edge's_row_A": 0.01, "most_displaced_atom_of_the_slab": "Nb, by 0.20 Å", "adatom's_Bader_charge_e": 0.32, "adatom's_Hirshfeld_moment_muB": 0.0, "change_in_the_work_function_eV": -0.15, "adatom's_rough_share_of_the_motion_along_the_path": 0.94, "atoms_around_the_adatom_A": "Hf 0.00 0.00 0.00; Nb -0.32 0.82 -2.45; Nb 0.74 -1.91 -1.87; Nb 0.60 2.70 -0.49; Nb -2.09 -1.84 -1.78; Nb 2.48 0.76 -2.17; Nb -2.11 2.61 -0.50; Nb -3.14 0.76 -2.25"}}, "clean_surface": {"work_function_eV": {"PBEsol": 4.31, "r²SCAN+rVV10": 4.35, "RPBE": 4.05}, "largest_Hirshfeld_moment_of_an_atom_muB": {"PBEsol": 0.0, "r²SCAN+rVV10": 0.54, "RPBE": 0.13}}, "free_atom": {"moment_muB": {"PBEsol": 2.0, "r²SCAN+rVV10": 2.0, "RPBE": 2.0}}, "notes_on_the_results": {"doubts": ["For the saddle on the terrace and saddle of the descent by a hop, the program warned in r²SCAN+rVV10 that it couldn't confirm the electronic state as the lowest.", "The clean slab is magnetic in r²SCAN+rVV10 (up to 0.54 μB on an atom) and RPBE (up to 0.13 μB on an atom), but not in PBEsol. That magnetism may be an error of the functional, which its values then carry."]}, "run_times": ["r²SCAN+rVV10 relaxation of a bulk metal in the DFT code (1 atoms): 10 s on 8 vCPUs (AMD EPYC).", "r²SCAN+rVV10 relaxation of a clean slab (80 atoms): 3,319 s on 16 vCPUs (AMD EPYC).", "PBEsol relaxation of a bulk metal in the DFT code (1 atoms): 8 s on 8 vCPUs (AMD EPYC).", "PBEsol relaxation of a clean slab, 2 runs (80 atoms): 284 to 636 s each on 16 vCPUs (AMD EPYC).", "search for sites and paths on the learned potential PET-MAD-S v1.6.0 (81 atoms): 213 s on 8 vCPUs (Intel Xeon).", "PBEsol single points that steer the search in the DFT code, 7 runs (81 atoms): 17 to 24 s each on one H100.", "search for sites and paths on the learned potential PET-OMAD-S v1.0.0, corrected to the DFT points so far, 3 runs (81 atoms): 104 to 280 s each on 8 vCPUs (AMD EPYC, Intel Xeon).", "PBEsol points that settle a minimum, and its search for lower states, in the DFT code, 3 runs (81 atoms): 36 to 48 s each on one H100.", "PBEsol points that settle a saddle, and its search for lower states, in the DFT code, 4 runs (81 atoms): 39 to 51 s each on one H100.", "PBEsol single point of a clean slab, with the search for lower states, in the DFT code (80 atoms): 527 s on 16 vCPUs (AMD EPYC).", "PBEsol states of a free atom in the DFT code (1 atoms): 22 s on 8 vCPUs (AMD EPYC).", "PBEsol single points for the adatom's vibrations in the DFT code, 6 runs (81 atoms): 21 to 30 s each on one H100.", "r²SCAN+rVV10 single point of a clean slab, with the search for lower states, in the DFT code (80 atoms): 2,177 s on 16 vCPUs (AMD EPYC).", "r²SCAN+rVV10 states of a free atom in the DFT code (1 atoms): 61 s on 8 vCPUs (AMD EPYC).", "r²SCAN+rVV10 points that settle a minimum, and its search for lower states, in the DFT code, 3 runs (81 atoms): 86 to 139 s each on one H100.", "r²SCAN+rVV10 points that settle a saddle, and its search for lower states, in the DFT code, 4 runs (81 atoms): 136 to 143 s each on one H100.", "RPBE relaxation of a bulk metal in the DFT code (1 atoms): 8 s on 8 vCPUs (AMD EPYC).", "RPBE relaxation of a clean slab, 2 runs (80 atoms): 337 to 969 s each on 16 vCPUs (AMD EPYC).", "RPBE single point of a clean slab, with the search for lower states, in the DFT code (80 atoms): 1,396 s on 16 vCPUs (AMD EPYC).", "RPBE states of a free atom in the DFT code (1 atoms): 27 s on 8 vCPUs (AMD EPYC).", "RPBE points that settle a minimum, and its search for lower states, in the DFT code, 3 runs (81 atoms): 60 to 99 s each on one H100.", "RPBE points that settle a saddle, and its search for lower states, in the DFT code, 4 runs (81 atoms): 66 to 91 s each on one H100."]}